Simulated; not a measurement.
{"formula": "Cu2HfTe2S", "space_group": "C2/m", "property": "point defect", "of": {"defect": "Mg on Cu's site", "site": ["Cu", "4i", 0.0536, 0, 0.1445]}, "method": {"name": "HSE06 supercell at one k-point, with the atoms held where r²SCAN left them after a search in PBEsol, and corrected for its size", "program": "VASP 6.6.1, with our DFT code for the band gap and the permittivities, and pydefect 0.10.1 for the correction", "known_error": "Twenty donors' levels were 0.13 eV from measured ones on average, but the eight deeper than 0.1 eV were 0.3 off and the worst 1.2; those tests had no host whose gap r²SCAN closes."}, "notes": ["A shallow level's depth isn't the hybrid's own, since the model takes its mass and permittivity from the study in r²SCAN.", "The remaining notes are on the crystal's structure and ground state.", "r²SCAN puts Cu's and Ag's filled d levels too high, so such a compound's gap is typically 0.6 to 1.1 eV too narrow, and can close."], "caution": "Some of these results are doubtful; see the notes after them.", "values": {"host_band_gap_eV": 0.4, "stable_charges": [1, 0], "transition_levels": [{"charges": "+1/0", "above_valence_band_eV": 0.38, "below_conduction_band_eV": 0.03, "kind": "shallow donor"}]}, "structure": {"cell": {"a": 20.422, "b": 3.977, "c": 7.238, "beta": 103.85}, "sites": [["Cu", "4i", 0.0536, 0, 0.1445], ["Cu", "4i", 0.2872, 0, 0.5806], ["Hf", "4i", 0.3565, 0, 0.9692], ["Te", "4i", 0.0689, 0, 0.7899], ["Te", "4i", 0.2511, 0, 0.2164], ["S", "4i", 0.403, 0, 0.6972]], "relaxed_in": "r²SCAN", "starting_structure": "a calculated one from the Open Quantum Materials Database"}, "ground_state": {"method": "r²SCAN", "program": "our DFT code", "energy_above_hull_meV_per_atom": 53, "magnetic_order": "none"}, "notes_on_the_results": {"notes": ["Charges from +1 to −1 were calculated, in a supercell of 48 atoms whose images lie 10.8 Å apart. There, at one mean-value k-point, away from Γ, VASP relaxed eleven defect structures with PBEsol, and then, with r²SCAN, the best at each charge that the defect held. A relaxation stops, often at its first step in the second functional, once it is predicted to gain under 4 meV more in the first or 8 meV in the second, and that gain is counted. One that runs out of steps may have up to 50 meV left. The size correction (after Kumagai and Oba) uses a static permittivity of 10 to 26 by axis, from our DFT code's perturbation theory with r²SCAN. That functional gives this crystal a direct gap of only 0.38 eV, so the permittivity is a rough one, from a coarse k-mesh that avoids the points of high symmetry. Of two sites it is on the one that is lowest at a charge of +1, by 0.44 eV in PBEsol. Its other charges were started only there, and on another site its levels may differ.", "VASP then ran HSE06 on two of the defect's structures and on the perfect cell, with the atoms held. Those are the states that were stable in r²SCAN or might become so, and the hybrid hasn't tested any other charge. The valence-band top is the perfect cell's highest level, moved by r²SCAN's step from its k-point to the true top, and the gap of 0.4 eV is HSE06's by our DFT code. Spin–orbit coupling is left out, and may narrow that gap by up to a few tenths of an eV.", "As the Fermi level rises through the gap, the defect's charge goes from +1 to 0. (+1/0) is shallow: no deeper state of its electron was found, and a hydrogen-like model with a calculated band mass of 0.41 free-electron masses binds it by roughly 0.027 eV. No negative state was found to be stable in the gap.", "Counting from the valence-band top, the study from r²SCAN's energies, in the same gap, has (+1/0) shallow, about 0.027 eV from the conduction-band bottom by a hydrogen-like model.", "At a charge of +1, it has 2 S at 2.43 Å, 2 Te at 2.70 to 2.92 Å and 1 Cu at 2.92 Å, where Cu had 2 S at 2.36 Å, 1 Cu at 2.64 Å and 2 Te at 2.66 Å, and lies 0.5 Å off the site.", "In HSE06 some of the charge is in a band at a charge of 0, so that state is left out.", "At a charge of −1 the extra electrons spread widely from each of the search's usual starting structures that settled in PBEsol, whose conduction band lies too low. So four distorted starting structures were relaxed again at a k-point where that band lies 0.09 eV higher. None gave a settled structure with those electrons localised in the gap. A DX centre isn't ruled out.", "These further numbers aren't settled. A state at a charge of 0 isn't counted, since some of the charge is in a band. If it is counted, then by HSE06's own states, at +1 and 0, (+1/0) lies 0.42 eV inside the conduction band. The energy of so spread an electron depends on the cell. At its one k-point, the perfect crystal's lowest empty level lies 0.78 eV above the conduction-band bottom, and the electron gains up to 0.11 eV by exchange with itself.", "With so narrow a gap in r²SCAN the bands are far from parabolic, so the band mass is rough, and so is a shallow level's depth. Only the nearest neighbours are listed, so longer bonds may be left out."]}, "run_times": {"this_property": ["Our DFT code, r²SCAN single point, 2 runs (12 atoms): 11 s (36 k-points) and 32 s (150 k-points) on 4 vCPUs (Intel Xeon).", "Our DFT code, r²SCAN single point with band energies, 2 runs (12 atoms, 96 k-points): 9 s (bands at 31 k-points) and 17 s (bands at 138 k-points) on 16 vCPUs (Intel Xeon).", "Our DFT code, r²SCAN single point with band energies, 4 runs (12 atoms): from 24 s (96 k-points, bands at 13 k-points) to 30 s (96 k-points, bands at 26 k-points) on 4 vCPUs (Intel Xeon), summing to 1.8 min.", "Our DFT code, HSE06 single point with band energies, 3 runs (12 atoms, 80 k-points): from 5.5 min (bands at 2 k-points) to 8.9 min (bands at 10 k-points) on 16 vCPUs (Intel Xeon), summing to 21 min.", "Our DFT code, HSE06 single point (12 atoms, 80 k-points): 3.6 min on 16 vCPUs (Intel Xeon).", "Our DFT code, r²SCAN DFPT permittivity and Born charges with their ground state (12 atoms, 36 k-points): 6.4 min on 16 vCPUs (Intel Xeon).", "Our DFT code, r²SCAN DFPT Γ-point phonons with their ground state (12 atoms, 36 k-points): 25 min on 16 vCPUs (Intel Xeon).", "pydefect, finite-size charge corrections, 11 runs: 2 to 3 s each on 4 vCPUs (AMD EPYC), summing to 32 s.", "Its runs, timed or not, include those on the perfect crystal, and the semilocal search for the defect's structures."]}}